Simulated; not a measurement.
{"material": "amorphous Hf₆₀Al₁₉Zr₁₆Ti₅ oxide", "nominal_atomic_percent": {"Al": 6.54, "Hf": 20.65, "O": 65.58, "Ti": 1.72, "Zr": 5.51}, "how_its_cells_were_made": "The learned potential PET-MAD-S 1.6 cooled 6 melts of about 99 atoms (starting temperature 3900 to 4400 K) at 85 to 290 K/ps, with its pressure corrected to DFT's, to 45% of their starting temperature, and then to 300 K in a few ps. VASP, in r²SCAN+rVV10 without spin, then relaxed each glass's atoms and volume at 0 K. Springs kept the hot anions from pairing. So fast a quench leaves more disorder than a real glass has, and the composition may really crystallise or unmix.", "cell": "Number 4 of 6. One cell's values scatter about the glass's.", "atoms_in_the_cell": {"Al": 6, "Hf": 21, "O": 67, "Ti": 2, "Zr": 6}, "structure": {"method": "A learned potential's quench, last relaxed in r²SCAN+rVV10 by our DFT code.", "cubic_cell_side_angstrom": 10.775, "positions_angstrom": {"Al": [[3.69, 3.98, 7.64], [8.24, 0.75, 0.75], [0.84, 4.01, 8.34], [2.47, 6.99, 7.44], [8.9, 2.46, 8.99], [5.6, 2.61, 9.97]], "Hf": [[4.51, 2.1, 5.01], [3.61, 7.36, 4.12], [7.36, 0.6, 6.17], [10.61, 1.49, 3.43], [7.61, 6.83, 8.38], [3.84, 9.97, 6.2], [6.77, 6.04, 3.37], [8.49, 8.7, 4.47], [5.84, 10.16, 2.93], [0.52, 3.85, 0.68], [1.58, 9.93, 8.59], [4.11, 3.81, 1.85], [10.31, 6.4, 6.61], [7.08, 3.89, 6.62], [7.47, 8.05, 0.8], [0.26, 7.39, 2.26], [1.76, 4.27, 3.91], [2.78, 1.77, 10.08], [0.74, 9.45, 4.72], [7.09, 2.76, 3.23], [5.62, 9.86, 9.21]], "O": [[4.88, 3.6, 6.38], [9.46, 7.88, 0.91], [4.09, 7.17, 2.19], [3.64, 7.81, 6.32], [4.1, 9.89, 1.86], [1.0, 2.55, 4.78], [5.48, 1.34, 3.26], [8.82, 0.83, 9.83], [8.61, 6.64, 4.07], [7.53, 8.71, 9.62], [1.76, 7.85, 8.81], [8.14, 4.49, 2.34], [8.48, 5.48, 7.14], [7.21, 3.18, 9.36], [10.21, 8.16, 5.56], [9.73, 0.59, 1.69], [1.1, 1.73, 0.59], [7.15, 10.14, 1.2], [6.16, 5.43, 7.74], [1.79, 8.08, 3.67], [3.36, 2.99, 3.62], [10.03, 8.96, 3.21], [5.38, 0.45, 6.18], [2.96, 0.99, 5.66], [10.64, 10.77, 7.73], [6.02, 7.97, 7.59], [10.49, 2.7, 8.04], [5.28, 0.85, 9.95], [10.51, 0.41, 5.16], [10.71, 9.45, 9.91], [1.19, 10.72, 2.96], [5.66, 4.25, 3.11], [7.47, 10.52, 4.21], [8.15, 2.25, 7.21], [6.94, 8.24, 2.97], [3.65, 5.76, 7.81], [7.52, 4.54, 4.78], [2.38, 10.49, 10.42], [2.14, 1.09, 8.23], [0.3, 5.92, 0.61], [4.58, 9.29, 4.39], [6.72, 6.27, 1.35], [3.88, 2.18, 0.88], [5.09, 8.43, 10.63], [1.4, 6.52, 6.23], [1.8, 9.64, 6.45], [5.58, 6.65, 4.96], [3.89, 9.74, 8.2], [7.4, 2.2, 1.29], [5.59, 4.03, 0.34], [10.44, 4.64, 5.64], [0.23, 5.66, 8.51], [3.14, 5.52, 4.47], [4.17, 3.01, 9.0], [1.55, 8.35, 0.99], [8.14, 6.13, 10.09], [2.04, 3.56, 7.12], [6.62, 2.32, 5.22], [9.51, 3.57, 10.47], [7.1, 10.72, 8.1], [0.05, 3.4, 2.62], [8.92, 2.45, 4.0], [9.5, 7.75, 8.22], [2.27, 4.52, 1.84], [1.71, 3.65, 9.83], [8.32, 9.53, 6.38], [0.34, 5.78, 3.36]], "Ti": [[5.13, 6.64, 6.77], [3.63, 8.48, 0.99]], "Zr": [[0.95, 1.6, 6.62], [7.59, 4.45, 0.35], [0.01, 7.27, 9.9], [9.49, 4.58, 3.95], [0.74, 10.51, 0.98], [9.0, 9.9, 8.46]]}}, "density": {"method": "The volume that VASP's r²SCAN+rVV10 gave after the learned potential's quench.", "known_error": "It was 4% from the measured density (root mean square) in 45 oxide glasses and dense films.", "g_per_cm3": 7.47}, "thermal_conductivity": {"method": "Calculated by the harmonic theory of Allen and Feldman, in r²SCAN+rVV10 without spin, by our plane-wave PAW DFT code. That relaxed the cell's atoms again at its volume, to 0.003 eV/Å, and found its force constants by perturbation theory, at 500 eV and Γ. They were interpolated to 4×4×4 wavevectors, with the long-ranged forces of the Born charges. A mode's diffusivity sums its couplings to the others by the heat flux, and we gave that sum's delta function a Gaussian's standard deviation of 1.2 meV, which is four spacings of the lower half of the modes. The modes have Bose–Einstein statistics, and the structure is frozen at every temperature. Anharmonicity, the long free paths of sound waves, any electrons' heat and a film's interfaces are left out.", "known_error": "It usually reads low, and it failed its check on films. For about 55 bulk oxide glasses at room temperature, it gave a median 0.8 of the measured value, and 0.65 to 1.1 for eight in ten. About a quarter of those were measured as diffusivities, which we multiplied by our own heat capacities. For 19 oxide and nitride films the median was 0.8 too, but that range was 0.5 to 1.6, and it predicted the changes between one laboratory's films no better than assuming none. In–Zn and In–Ga–Zn oxides read 0.45 to 0.75, and no oxide of Hf or Zr could be checked. Other temperatures are nearly unchecked, and the cold values can be much lower still, as Si₃N₄'s was at 100 K.", "at_300_k_w_per_m_k": 0.836, "along_x_y_and_z_at_300_k_w_per_m_k": [0.848, 0.826, 0.832], "by_temperature_w_per_m_k": {"100 K": 0.383, "150 K": 0.543, "200 K": 0.67, "250 K": 0.766, "300 K": 0.836, "400 K": 0.925, "500 K": 0.975, "600 K": 1.01}}, "dielectric_response": {"method": "Perturbation theory in r²SCAN+rVV10 by our DFT code, on a shifted 2×2×2 mesh, with the ions' part from the harmonic modes at Γ. One soft mode can dominate that part in a cell.", "known_error": "These weren't themselves checked against measurements. In 356 oxide cells both constants were a median 2% above those of a method in VASP, whose static constant erred by about 25% against measured oxides. That one was 1.6 to 1.8 times too high for five of nine films with much La or Zr, and only 0.4 to 0.6 of the four highest measured constants, those of Nb₂O₅, SrTa₂O₆, LaLuO₃ and a bismuth borate.", "electronic_dielectric_constant": 4.2, "static_dielectric_constant": 18.9, "mean_born_charges_e": {"Al": 3.03, "Hf": 4.9, "O": -2.39, "Ti": 4.23, "Zr": 5.1}}, "notes_on_the_results": {"remarks": ["1 of the 6 melts showed Bragg peaks at first, and ended amorphous only when cooled again, faster."]}, "run_times": ["r²SCAN+rVV10 relaxation, perturbation theory with a field and Allen–Feldman sums in our DFT code (102 atoms): 719 s on 16 vCPUs (AMD EPYC)."]}